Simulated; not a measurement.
{"formula": "Sc8Ag2In", "space_group": "C2/m", "property": "magnetic moments under pressure", "method": {"name": "r²SCAN, from cells of slightly less and more volume with the shape and atoms relaxed, at 0 K", "program": "dft", "known_error": "In our tests of r²SCAN on three strongly magnetic metals, the net moment's fall with pressure was within 12% of the measured one in two of them, but three times too small in YFe₂, and in 29 crystals whose d ln m/d ln V was 1 or more, another meta-GGA found no magnetic order in half, and typically differed by a factor of two in the rest."}, "caution": "The crystal's structure or ground state is in some doubt; see the notes after the results.", "values": {"log_moment_slope_with_log_volume": 0.91, "hydrostatic_bulk_modulus_GPa": 64.1}, "structure": {"cell": {"a": 15.74, "b": 4.728, "c": 7.425, "beta": 115.07}, "sites": [["Sc", "4i", 0.0979, 0, 0.467], ["Sc", "4i", 0.1832, 0, 0.9589], ["Sc", "4i", 0.3309, 0, 0.754], ["Sc", "4i", 0.4539, 0, 0.2549], ["Ag", "4i", 0.3038, 0, 0.3551], ["In", "2a", 0, 0, 0]], "relaxed_in": "r²SCAN", "starting_structure": "a calculated one from the Alexandria database"}, "ground_state": {"method": "r²SCAN", "program": "dft", "energy_above_hull_meV_per_atom": 58, "magnetic_order": "antiferromagnetic", "kind_of_order_is_decided_in_this_method": false}, "notes_on_the_results": {"notes": ["With 2% less and more volume (steps of 0.02 in ln V), and the shape and atoms relaxed, in the same magnetic order, the pressure changes by +1.33 and −1.23 GPa, which is a bulk modulus of 64.1 GPa. Each 1% of volume changes a by 0.49%, b by 0.38% and c by 0.06%, and the angles too.", "The integral of the spin density's size, which is 0.25 μB per atom, changes by −1.79% when squeezed and by +1.84% when stretched, so d ln m/d ln V is 0.91.", "The remaining notes are on the crystal's structure and ground state.", "The magnetic order is undecided, since the lowest states are too close to rank with confidence. DFT often gives a metal weak moments that the real one lacks, so this one's may not be real."]}, "run_times": {"this_property": ["r²SCAN relaxation in a fixed cell, 7 runs (22 atoms, 192 k-points, spin-polarised): from 2.0 min to 6.3 min (both of those: 4 steps) on 16 vCPUs, summing to 28 min."]}}